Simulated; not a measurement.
{"formula": "Y2MgS4", "space_group": "Fd-3m", "property": "point defect", "of": {"defect": "Y vacancy"}, "method": {"name": "HSE06 supercell at one k-point, with the atoms held where r²SCAN left them after a search in PBEsol, and corrected for its size", "program": "VASP 6.6.1, with our DFT code for the band gap and the permittivities, and pydefect 0.10.1 for the correction"}, "notes": ["The remaining notes are on the crystal's structure and ground state.", "The gap in r²SCAN is typically 20 to 30% too narrow, by our tests."], "caution": "Some of these results are doubtful; see the notes after them.", "structure": {"origin_choice": 2, "cell": {"a": 11.141}, "sites": [["Y", "16c", 0, 0, 0], ["Mg", "8b", 0.375, 0.375, 0.375], ["S", "32e", 0.2456, 0.2456, 0.2456]], "relaxed_in": "r²SCAN", "starting_structure": "a calculated one from the Materials Project"}, "values": {"stable_charges": null, "transition_levels": null}, "ground_state": {"method": "r²SCAN", "program": "our DFT code", "energy_above_hull_meV_per_atom": 11, "magnetic_order": "none"}, "notes_on_the_results": {"notes": ["Charges from +3 to −3 were calculated, in a supercell of 56 atoms whose images lie 11.1 Å apart. There, at one mean-value k-point, away from Γ, VASP relaxed 48 defect structures with PBEsol, and then, with r²SCAN, the best at each charge that the defect held. A relaxation stops, often at its first step in the second functional, once it is predicted to gain under 4 meV more in the first or 8 meV in the second, and that gain is counted. One that runs out of steps may have up to 50 meV left. The size correction (after Kumagai and Oba) uses a static permittivity of 11.8.", "VASP then ran HSE06 on seven of the defect's structures and on the perfect cell, with the atoms held. Those are the states that were stable in r²SCAN or might become so, and the hybrid hasn't tested any other charge. The valence-band top is the perfect cell's highest level, moved by r²SCAN's step from its k-point to the true top, and the gap of 2.8 eV is HSE06's by our DFT code.", "Its levels in HSE06 aren't settled, since not every run finished soundly.", "Counting from the valence-band top, the study from r²SCAN's energies, in the same gap, has (+3/+1) at 0.52 eV; (+1/−3) at 1.45 eV.", "These further numbers aren't settled. By HSE06's own states, at +3, +2, +1, 0, −1 and −3, (+3/+1) lies 0.54 eV above the valence-band top, and (+1/−3) lies 1.25 eV below the conduction-band bottom."], "on_the_method": {"known_error": "This sort of defect wasn't checked systematically, but donors' levels deeper than 0.1 eV were 0.3 eV from measured ones on average, and anion vacancies' 0.5 eV."}}, "run_times": {"this_property": ["Our DFT code, r²SCAN single point (14 atoms, 3×3×3 k-mesh): 5 s on 4 vCPUs (Intel Xeon).", "Our DFT code, HSE06 single point (14 atoms, 3×3×3 k-mesh): 12 s on 16 vCPUs (AMD EPYC).", "Our DFT code, r²SCAN single point with band energies (14 atoms, 4×4×4 k-mesh, bands at 4 k-points): 7 s on 4 vCPUs (Intel Xeon).", "Our DFT code, r²SCAN DFPT Γ-point phonons, permittivity and Born charges with their ground state (14 atoms, 4×4×4 k-mesh, further k-points of its own for the field's response): 35 s on 16 vCPUs (AMD EPYC).", "pydefect, finite-size charge corrections, 57 runs: 1 to 4 s each on 4 vCPUs, summing to 2.2 min.", "Its runs, timed or not, include those on the perfect crystal, and the semilocal search for the defect's structures."]}}